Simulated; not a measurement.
{"formula": "NiPtAg2", "space_group": "P4mm", "property": "Bader charges", "method": {"name": "r²SCAN, with Bader's analysis of the density", "program": "our DFT code", "known_error": "In our tests on over 100 crystals, our DFT code's and VASP's mean charges of an element differed by 0.01 e in the median, and by about 0.3 e at most, in perchlorates, where our DFT code's match a calculation with all the electrons."}, "notes": ["Sites are numbered by element in the order of the structure's list, and are given only where an element's atoms differ by 0.05 e or more.", "A Bader charge is not an oxidation state: in a salt it's usually smaller, and in an alloy it also counts how the atoms share the space.", "Our own script averages the atoms' charges, and gives any maximum of the density on a bond between two like atoms of a non-metal or metalloid to those atoms.", "Electrons between the atoms, as in an electride, count as an atom's unless the density has a maximum there.", "The values leave out spin–orbit coupling.", "The remaining notes are on the crystal's structure and ground state.", "r²SCAN can give a metal moments that are too large, or that the real one lacks, and can choose the wrong order."], "caution": "The crystal's structure or ground state is in some doubt; see the notes after the results.", "structure": {"cell": {"a": 2.792, "c": 7.749}, "sites": [["Ni", "1a", 0, 0, 0], ["Pt", "1b", 0.5, 0.5, 0.2097], ["Ag", "1a", 0, 0, 0.4821], ["Ag", "1b", 0.5, 0.5, 0.7604]], "relaxed_in": "r²SCAN", "starting_structure": "a calculated one from the Alexandria database"}, "values": {"mean_charges_e": {"Ni": 0.31, "Pt": -0.38, "Ag": 0.04}, "charges_of_unlike_sites_e": {"Ag1": 0.12, "Ag2": -0.05}, "mean_basin_volumes_Å3": {"Ni": 11.0, "Pt": 17.3, "Ag": 16.1}}, "ground_state": {"method": "r²SCAN", "program": "our DFT code", "energy_above_hull_meV_per_atom": 103, "magnetic_order": "antiferromagnetic", "kind_of_order_is_decided_in_this_method": false}, "notes_on_the_results": {"notes": ["The remaining notes are on the crystal's structure and ground state.", "The magnetic order is undecided, since the lowest states are too close to rank with confidence."]}, "run_times": {"this_property": ["Our DFT code, r²SCAN single point with Bader charges (16 atoms, 392 k-points, spin-polarised): 58 s on 16 vCPUs (AMD EPYC)."]}}